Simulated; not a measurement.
{"formula": "Ba8P4OF2", "space_group": "I4/mmm", "property": "lattice thermal conductivity", "of": {"temperature_K": 300}, "method": {"name": "harmonic phonons by finite displacements in r²SCAN+rVV10", "program": "Our DFT code for the forces and phonopy 4.13 for the interpolation, with our own scripts for the force constants and sums", "known_error": "In our tests of r²SCAN, 11 of 136 crystals with a measured structure had an imaginary mode, and in 7 crystals whose lowest mode was at 20i to 73i cm⁻¹, VASP's lay within 9 cm⁻¹ of it."}, "caution": "Some of these results are doubtful; see the notes after them.", "structure": {"cell": {"a": 5.038, "c": 35.313}, "sites": [["Ba", "4c", 0, 0.5, 0], ["Ba", "4d", 0, 0.5, 0.25], ["Ba", "4e", 0, 0, 0.0861], ["Ba", "4e", 0, 0, 0.3457], ["P", "4e", 0, 0, 0.1788], ["P", "4e", 0, 0, 0.4352], ["O", "2a", 0, 0, 0], ["F", "4e", 0, 0, 0.2733]], "relaxed_in": "r²SCAN+rVV10", "starting_structure": "a calculated one from the Open Quantum Materials Database"}, "values": {"conductivity_W_per_m_K": null}, "ground_state": {"method": "r²SCAN+rVV10", "program": "our DFT code", "energy_above_hull_meV_per_atom": 53, "magnetic_order": "none"}, "notes_on_the_results": {"notes": ["No conductivity was calculated, since the Boltzmann equation needs every phonon to be real.", "There are imaginary modes at 4 of the 4 wavevectors that were calculated. The lowest calculated mode is 132i cm⁻¹ at Γ. It has 89% of its kinetic energy on O, and moves the atoms mostly along c. O moves furthest. So the crystal would distort at 0 K, unless zero-point motion prevents it. Heat can make such a structure stable, which harmonic phonons can't show.", "The remaining notes are on the crystal's structure and ground state.", "At its size, the gap in r²SCAN+rVV10 is typically 20 to 40% too narrow, by our tests, and can be under half the real one."]}, "run_times": {"this_property": ["Our DFT code, r²SCAN+rVV10 single point, 48 runs: from 10 s (15 atoms, 200 k-points) to 2.0 min (30 atoms, 100 k-points) on 16 vCPUs, summing to 46 min.", "Our DFT code, r²SCAN DFPT permittivity and Born charges with their ground state (15 atoms, 128 k-points, further k-points of its own for the field's response): 68 s on 16 vCPUs (AMD EPYC).", "phonopy, phonon spectrum and thermal properties from given force constants (15 atoms): 9 s on 4 vCPUs (Intel Xeon).", "phonopy, phonon density of states from given force constants (15 atoms): 4 s on 4 vCPUs (Intel Xeon).", "Together these used 13 vCPU-hours."]}}